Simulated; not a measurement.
{"formula": "Ca2MnPtO6", "space_group": "C2/m", "property": "altermagnetism and spin splitting", "method": {"name": "r²SCAN+U (U = 1.7 eV on Mn)", "program": "dft", "known_error": "Its classing of a given order agreed with a second analysis for all 137 antiferromagnets in our tests, so it is as sure as the calculated order and structure."}, "notes": ["These values belong to the calculated collinear order, which may well not be the real one, and another order would have others.", "The values leave out spin–orbit coupling.", "The remaining notes are on the crystal's structure and ground state.", "In our tests on oxides, the gap in r²SCAN with a U missed measured ones by 0.5 eV on average, and was about as often too wide as too narrow.", "r²SCAN+U can choose the wrong magnetic order, or give one to a crystal that really has none."], "caution": "The crystal's structure or ground state is in some doubt; see the notes after the results.", "values": {"is_altermagnet": false, "largest_spin_moment_within_a_sphere_μB": 2.68}, "structure": {"cell": {"a": 9.286, "b": 5.345, "c": 5.46, "beta": 125.33}, "sites": [["Ca", "4i", 0.2506, 0, 0.7642], ["Mn", "2a", 0, 0, 0], ["Pt", "2d", 0, 0.5, 0.5], ["O", "4i", 0.2419, 0, 0.3399], ["O", "8j", 0.0576, 0.2462, 0.8159]], "relaxed_in": "r²SCAN+U (U = 1.7 eV on Mn)", "starting_structure": "a calculated one from the Alexandria database"}, "ground_state": {"method": "r²SCAN+U", "program": "dft", "energy_above_hull_meV_per_atom": 69, "magnetic_order": "antiferromagnetic", "kind_of_order_is_decided_in_this_method": false}, "notes_on_the_results": {"notes": ["In the calculated order, spins are opposed in 2/3 of the Mn–Mn pairs at 5.35 Å and in half at 5.40 Å. The real crystal's pattern can be another.", "It isn't an altermagnet, since a translation takes one spin's atoms to the other's, which makes the two spins' bands the same at every k-point. None of the orders that were searched is one.", "The remaining notes are on the crystal's structure and ground state.", "The magnetic order is undecided, since the lowest states are too close to rank with confidence.", "The gap depends on the order: in r²SCAN+U and on the same k-points, another state, with a net moment of 3.0 μB per formula unit, has a gap that is 0.17 eV narrower."]}}